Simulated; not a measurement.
{"formula": "Sc2O3", "space_group": "Ia-3", "property": "point defect", "of": {"defect": "interstitial Al"}, "method": {"name": "DD-RSH-CAM supercell at one k-point, with the atoms relaxed from where r²SCAN left them after a search in PBEsol, and corrected for its size, with r²SCAN's changes of energy in a larger supercell of 160 atoms", "program": "VASP 6.6.1, with our DFT code for the band gap and the permittivities, and pydefect 0.10.1 for the correction", "known_error": "This sort of defect wasn't checked systematically, but donors' levels deeper than 0.1 eV were 0.4 eV from measured ones on average, and anion vacancies' 0.2 eV; those tests had no larger supercell and no relaxation in the hybrid. This method failed a later check on impurities of many sorts, though it would have passed without the cases in Ge. It missed 6 of 24 measured levels, and we allowed at most a fifth. With each missed one put at a band edge, it was off by 19% of the gap on average, and a guess of mid-gap by 28%. That leaves out 82 more, which it hadn't settled or hadn't been run for. Of the 17 in hosts other than Ge it missed 3, and was off by 14%, against that guess's 25%."}, "notes": ["Each charge's spin was chosen at a k-point that splits degenerate levels, and in PBEsol unless another came close there, so a higher one may be the true one. Only its likeliest places were calculated, so a lower one may have been missed. Only the nearest neighbours are listed, so longer bonds may be left out.", "In our tests on nine oxides of Zn, Cd or main-group metals, DD-RSH-CAM's gap was always wider than the measured one, by 0.7 eV on average. So this gap may be too wide, and levels may lie nearer one edge or both than is given.", "The remaining notes are on the crystal's structure and ground state.", "The gap in r²SCAN is typically 20 to 30% too narrow, by our tests."], "caution": "The crystal's structure or ground state is in some doubt; see the notes after the results.", "values": {"host_band_gap_eV": 7.29, "stable_charges": [3, 1, 0, -1], "transition_levels": [{"charges": "+3/+1", "above_valence_band_eV": 5.52, "below_conduction_band_eV": 1.76}, {"charges": "+1/0", "above_valence_band_eV": 5.63, "below_conduction_band_eV": 1.66}, {"charges": "0/-1", "above_valence_band_eV": 6.27, "below_conduction_band_eV": 1.01}]}, "structure": {"cell": {"a": 9.836}, "sites": [["Sc", "8a", 0, 0, 0], ["Sc", "24d", 0.2859, 0, 0.25], ["O", "48e", 0.0955, 0.1415, 0.6312]], "relaxed_in": "r²SCAN", "starting_structure": "a measured one from the Crystallography Open Database"}, "ground_state": {"method": "r²SCAN", "program": "our DFT code", "energy_above_hull_meV_per_atom": 0, "magnetic_order": "none"}, "notes_on_the_results": {"notes": ["Charges from +3 to −1 were calculated, in a supercell of 80 atoms whose images lie 9.8 Å apart. There, at one mean-value k-point, away from Γ, VASP relaxed 16 defect structures with PBEsol, and then, with r²SCAN, the best at each charge that the defect held. A relaxation stops, often at its first step in the second functional, once it is predicted to gain under 4 meV more in the first or 8 meV in the second, and that gain is counted. One that runs out of steps may have up to 50 meV left. The size correction (after Kumagai and Oba) uses a static permittivity of 15.6.", "VASP then relaxed the perfect cell and six of the defect's structures in DD-RSH-CAM, on the same lattice. The perfect cell's atoms moved by up to 0.02 Å, which gained 0.05 eV, and the defect's structures were given the same moves beforehand. The valence-band top is the perfect cell's highest level, moved by r²SCAN's step from its k-point to the true top. The gap of 7.29 eV is DD-RSH-CAM's by our DFT code on r²SCAN's structure, plus the 0.05 eV by which relaxing widened it at the cell's k-point. DD-RSH-CAM's share of exact exchange falls from 100% at short range to 24% at long range, which is the inverse of the crystal's electronic permittivity, and is half way between at 0.3 Å.", "With r²SCAN, VASP also relaxed the states that are stable or nearly so in a larger supercell, of 160 atoms whose images lie 13.9 Å apart, and corrected them likewise. That changed their energies by +0.04 eV at +3, +0.01 eV at +2, +0.07 eV at +1, −0.01 eV at 0 and −0.06 eV at −1. DD-RSH-CAM wasn't run in that cell, and its energies at those charges are given the same changes.", "As the Fermi level rises through the gap, the defect's charge goes from +3 to +1, then 0, then −1. (+3/+1) lies 5.52 eV above the valence-band top and 1.76 eV below the conduction-band bottom. It takes more than one electron at once (negative U), and there the charge +2 lies 0.32 eV higher. (+1/0) lies 5.63 eV above the valence-band top and 1.66 eV below the conduction-band bottom. (0/−1) lies 6.27 eV above the valence-band top and 1.01 eV below the conduction-band bottom.", "Counting from the valence-band top, the study from r²SCAN's energies, in HSE06's gap of 5.7 eV, has (+3/+1) at 4.42 eV; (+1/0) at 4.56 eV; (0/−1) at 5.07 eV. That puts (+3/+1) 1.28 eV, (+1/0) 1.14 eV and (0/−1) 0.63 eV below HSE06's conduction-band bottom.", "At a charge of +3, it has 6 O at 1.93 Å. At a charge of +1, it has 3 O at 1.80 Å, and one Sc atom has moved 0.8 Å away from it. At a charge of 0, with one unpaired electron and 65% of the atoms' spin on one Sc, it has 3 O at 1.81 Å, and one Sc atom has moved 0.9 Å away from it. At a charge of −1, it has 3 O at 1.81 Å, and one Sc atom has moved 0.9 Å away from it.", "The defect's own relaxation in DD-RSH-CAM gained 0.05 eV at +3, 0.07 eV at +2, 0.03 eV at +1, 0.02 eV at 0 and 0.04 eV at −1.", "The following capture's numbers are only for information, and aren't settled, since one of its two states isn't counted as stable. At a charge of +1 the defect can capture a hole from the valence-band top, which frees 5.21 eV. The atoms then rearrange, by 27.8 amu^½ Å in mass-weighted distance, and give 1.66 eV to phonons, so the emission peaks at 3.55 eV. Of that relaxation, 0.37 eV is the correction for the cell's size, mostly for the ions' polarisation beyond it. The motion and its forces are only those within the cell. An atom moves by 1.5 Å or more, so that distance is too long if a like site lies nearer. By the forces that set off that motion, the phonons' mean energy is 63 meV, and so the Huang–Rhys factor is 26. That makes the band 0.76 eV wide at half its height in the cold, and 0.83 eV at 300 K. The two states' parabolas cross 1.9 eV up, which is the classical barrier to capture without light. Any error in DD-RSH-CAM's gap passes into these energies. This capture is at the level (+2/+1), 5.21 eV above the valence-band top and 2.08 eV below the conduction-band bottom. That isn't among the levels above, since the state at a charge of +2 misses being stable by 0.32 eV where it comes nearest. In that state, with one unpaired electron and 67% of the atoms' spin on three Sc, it has 6 O at 1.89 to 1.94 Å.", "The functionals r²SCAN, HSE06 and DD-RSH-CAM agree that this defect can turn positive (a donor level) or negative (an acceptor level), and that it is stable at a charge of +3, +1, 0 and −1. A level counts here however deep it is, and needn't dope the crystal. Of the levels that can be compared, (0/−1) differs most: r²SCAN, HSE06 and DD-RSH-CAM put it 89%, 92% and 86% of the way up their gaps, and differ by 6% of the gap. These results aren't independent: each hybrid starts from r²SCAN's structures and spins and tries no other charge, and r²SCAN takes HSE06's band edges.", "Across a series of dopants between the atoms in this crystal, r²SCAN, HSE06 and DD-RSH-CAM mostly agree on the trend of the levels that all three give as values. Among 12 dopants, 86 pairs of those levels have the same charges and lie at least 5% of the gap apart in some functional, and all three put 81 of these pairs in the same order. That leaves out any level that one of them doesn't settle, on which they may agree less. On whether a dopant can turn positive, negative, both or neither anywhere in the gap, they agree for 13 of the 13 whose stable charges all three give.", "The remaining notes are on the crystal's structure and ground state.", "Only estimates put some other structures of this formula higher, so one may still be lower. They rest partly on a stored DFT result in ABINIT's r²SCAN, shifted by a fit to the scale of our DFT code's r²SCAN, and partly on a structure that a learned potential relaxed, and DFT didn't."]}, "run_times": {"this_property": ["Our DFT code, r²SCAN DFPT permittivity and Born charges with their ground state (40 atoms, 3×3×3 k-mesh, further k-points of its own for the field's response): 35 s on 16 vCPUs (AMD EPYC).", "Our DFT code, RPA@r²SCAN dielectric matrix at one q-point with its ground state (40 atoms, 1 k-point, 1,985 empty bands, 150 eV screening cutoff): 77 s on 16 vCPUs (Intel Xeon).", "Our DFT code, DD-RSH-CAM single point (40 atoms, 3×3×3 k-mesh): 1.9 min on 16 vCPUs (AMD EPYC).", "Our DFT code, DD-RSH-CAM's screened stand-in single point with band energies (40 atoms, 3×3×3 k-mesh, bands at 3 k-points): 4.7 min on 16 vCPUs (Intel Xeon).", "Our DFT code, r²SCAN single point (40 atoms, 3×3×3 k-mesh): 9 s on 4 vCPUs (AMD EPYC).", "Our DFT code, HSE06 single point with band energies (40 atoms, 3×3×3 k-mesh, bands at 3 k-points): 2.1 min on 16 vCPUs (AMD EPYC).", "Our DFT code, r²SCAN single point with band energies (40 atoms, 4×4×4 k-mesh, bands at 4 k-points): 6 s on 16 vCPUs (AMD EPYC).", "Our DFT code, r²SCAN DFPT Γ-point phonons, permittivity and Born charges with their ground state (40 atoms, 3×3×3 k-mesh, further k-points of its own for the field's response): 77 s on 16 vCPUs (AMD EPYC).", "pydefect, finite-size charge corrections, 33 runs: 2 to 5 s each on 4 vCPUs, summing to 79 s.", "Its runs, timed or not, include those on the perfect crystal, and the semilocal search for the defect's structures."]}}